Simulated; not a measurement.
{"property": "core-level binding energies and their shifts (XPS)", "surface": "amorphous HfO₂ with 6.7 OH per nm²", "species": "Hf(NMe2)4 (tetrakis(dimethylamido)hafnium), adsorbed whole. Its Hf is bonded to 1 O of the surface; 1 of its N is bonded to 1 Hf of the surface. It accepts 1 hydrogen bond. Within the slab 1 Hf–O bond opened and 2 Hf–O bonds formed.", "structure_from": "r²SCAN+rVV10 in our DFT code relaxed it, after a search with a learned potential. It's the lowest structure found in which the adsorbate stays whole, but the search also met a lower product of a reaction. In that functional it lies at -2.19 eV from the clean slab and the free adsorbate.", "series": ["Core levels after adsorption of compounds of Hf on amorphous HfO₂ with 6.7 OH per nm², changing the ligands", "Core levels after adsorption of the compounds M(NMe2)4 on amorphous HfO₂ with 6.7 OH per nm², changing the central atom M", "Core levels after adsorption of Hf(NMe2)4 on hydroxylated amorphous oxides, changing the oxide", "Core levels after adsorption of Hf(NMe2)4 on hydroxylated HfO₂, changing its form and face", "Core levels after adsorption of Hf(NMe2)4 on amorphous HfO₂, changing how the surface is ended"], "slab": "The slab was cut from a glass that the learned potential PET-MAD-S 1.6 quenched from the melt, and that r²SCAN+rVV10 relaxed to zero stress. Its lower part is held, and carries three split water molecules. That potential placed the water, and annealed the slab, and r²SCAN+rVV10 then chose among several forms. Here its cell has 63 O, 29 Hf, 38 H, 8 C and 4 N in all, on 1.19 nm², which makes 0.84 of the added species per nm². This is one patch of 1.2 nm² of one glass, whose sites differ from each other and from other patches'.", "definition": "A binding energy is the energy that takes one electron out of that atom's core shell, with the other electrons relaxed and the nuclei held, as in the main line of an X-ray photoelectron spectrum (XPS). It counts from the clean face's vacuum level, with the substrate's own lines held where they are on the clean face, as spectra are aligned in practice. A measured spectrum counts from the sample's Fermi level, and so lies several eV lower, so it's the distances between the lines here, the substrate's included, that compare with one. A shift is this line less the other, so that a positive one is a higher binding energy. Its initial-state part is the change in the depth of the shell's Kohn–Sham level without a hole, and its final-state part is the rest, which is negative where the hole is better screened. Satellites, multiplets and vibrations are left out.", "method": "Plane-wave PAW DFT in VASP 6.6.1, in r²SCAN, HSE06 and PBEsol, all on that one structure, with a cutoff of 450 eV, real-space projectors, Gaussian smearing of 0.05 eV, the Γ point, and the Coulomb kernel cut off across the vacuum. The PAW files are O, Hf_sv_GW, H, C and N_GW. Each energy is the difference of two self-consistent total energies, with and without the hole (ΔSCF). The hole is spherical and has no spin, and the rest of the core is frozen. The runs have no spin. The electron leaves the slab. Our own classical correction turns the thin slab, with a hole in every cell, into a thick solid with one hole. It treats the hole as a charge in a layered dielectric (after Komsa and Pasquarello, Phys. Rev. Lett. 110, 095505, 2013), whose permittivity is the slab's own answer to a field in r²SCAN. With a hole the bands' fillings are held, with few or no empty bands, so VASP's warnings of too few bands and of their order are expected. The energy is minimised until a step gains under 3 meV, or for at most 16 steps (twice, if those still gain over 30), in PBEsol from the ground state's orbitals, and then in each other functional from the last one's. That aims at the state which grows out of the ground state, though where the hole pulls an empty level down, electrons can drift into it. Charges are Bader's, from critic2, and count the hole's own. They're only a rough guide to a shift, since a hole makes its atom's basin swell, and the border between two atoms of one element moves easily. So a species' gain of Bader electrons overstates what the hole draws from the slab, most of all where its atom is bonded to the surface. A bond here is a distance within about 0.4 Å of the sum of two covalent radii.", "scale": "The calculation gives only differences, so each functional is made to match one measured line of each element, which no shift depends on: Hf 4f7/2 at 14.2 eV from the Fermi level in hafnium (as given by the X-Ray Data Booklet), with HSE06 made to match r²SCAN on HfCl4 gas instead; N 1s at 405.52 eV in NH3 gas (as given by Jana and Herbert, 2023); C 1s at 290.84 eV in CH4 gas (as given by Wang and Chong, 2025); O 1s at 539.9 eV in H2O gas (as given by Ozaki et al., 2016). ", "known_errors": "Our lab check was on OH, water and small molecules on oxides, half of them on TiO₂. r²SCAN missed 14 measured shifts between two lines of one element in one sample by 0.30 eV on average, or 11% of their mean size (HSE06 by 0.31 eV and PBEsol by 0.29 eV), and by 1.1 at most, and had the right sign in 14 of the 14 of 0.2 eV or more. It missed 4 distances between lines of unlike elements by 0.34 eV on average, or 0.16% (HSE06 by 0.26 eV and PBEsol by 0.53 eV), and by 0.5 at most. That met our own marks. It had no case like this one, with such a species on this sort of substrate, so these values' errors may be larger. A transition metal's own line in a compound is less sure: r²SCAN missed 6 measured shifts of Ti, Cr, Fe and Co between gases by 0.45 eV on average, or 18% (HSE06 by 0.30 eV). The scale of Hf is set in a metallic crystal, and carries over to other materials less well. On such scales r²SCAN's binding energies of gases were off from measurements by -0.1 to +0.1 eV for Sn, -1.2 to -0.3 eV for Ti, -1.1 to -0.3 eV for Cr, +0.3 to +0.4 eV for Fe and +0.2 to +0.9 eV for Co (at most 0.3%), and no other element was tested. A distance between such a line and another element's has that error too, and shifts between like compounds should be surer. On the molecules by which we chose the PAW files, r²SCAN's shifts differed on average from those of all-electron PySCF, whose whole core relaxes, by 0.04 eV for Hf (2%; 3 molecules; 0.25 eV in the final-state part alone), 0.04 eV for N (1%; 8 molecules; 0.02 eV in the final-state part alone), 0.05 eV for C (1%; 10 molecules; 0.03 eV in the final-state part alone) and 0.03 eV for O (2%; 8 molecules; 0.05 eV in the final-state part alone). In tests on a few insulators and semiconductors, a line moved by 0.03 eV on average and 0.16 at most with the holes twice as far apart, at the same coverage (21 holes, in PBEsol); by 0.03 eV on average and 0.10 at most with a thicker slab (9 holes, in PBEsol); by 0.01 eV on average and 0.08 at most with a finer k-mesh (15 holes, in PBEsol); by 0.03 eV on average and 0.13 at most with a cutoff of 600 eV and exact projectors (9 holes, in r²SCAN). Between our thin slabs of one compound, the distance of the substrate's own lines from each other varies by up to about 0.4 eV (0.7 in SrTiO₃). No shift of a surface species from a free molecule was checked against measurements, and such a one also has the error of the face's vacuum level. The lines are for this coverage, and include the field of the species in the other cells. In three PBEsol tests outside metals, a quarter of the coverage moved a line by 0.14 to 0.37 eV, or 14 to 27% of the species' change to the vacuum level. A line also depends on its structure: bonds 0.02 Å shorter moved one molecule's Hf 4f by 0.22 eV.", "not_calculated": "The lines of 1 further sort of atom in or beside the species.", "substrate": {"about": "Its own lines are of a hole on one atom near the clean slab's middle, which is only 6 Å under its outermost atoms, moved by their initial-state shifts to the mean of that element's atoms there.", "binding_energy_eV": {"Hf 4f7/2": {"r²SCAN": 20.53, "HSE06": 20.5, "PBEsol": 20.19}, "O 1s": {"r²SCAN": 534.35, "HSE06": 534.35, "PBEsol": 534.51}}, "standard_deviation_of_those_atoms'_levels_in_r²SCAN_eV": {"Hf": 0.2, "O": 0.3}, "electronic_permittivity_in_the_slab's_middle_in_r²SCAN": 4.4, "change_of_the_vacuum_level_from_the_clean_face's_in_r²SCAN_eV": -0.16}, "lines": [{"line": "Hf 4f7/2", "atom": "Hf1", "which_is": "Hf in Hf(NMe2)4, bonded to 4 N, and to O of the surface", "atoms_like_it_with_itself": 1, "bond_lengths_ang": {"N": [2.05, 2.06, 2.07, 2.26], "surface O": [2.14]}, "height_over_the_clean_face's_outermost_heavy_atom_ang": 1.8, "binding_energy_eV": {"r²SCAN": 20.08, "HSE06": 20.11, "PBEsol": 19.75}, "shifts": [{"from": "the substrate's own line", "eV": {"r²SCAN": -0.44, "HSE06": -0.38, "PBEsol": -0.44}, "initial-state_part_in_r²SCAN_eV": -0.53, "final-state_part_in_r²SCAN_eV": 0.09}, {"from": "free Hf(NMe2)4's Hf bonded to 4 N", "eV": {"r²SCAN": -0.11, "HSE06": -0.07, "PBEsol": -0.17}, "initial-state_part_in_r²SCAN_eV": 0.68, "final-state_part_in_r²SCAN_eV": -0.79}], "in_r²SCAN": {"bader_charge_without_and_with_the_hole_e": [2.41, 2.43], "species'_gain_of_bader_electrons_with_the_hole": 0.18, "correction_for_the_hole's_images_already_included_eV": 3.28}}, {"line": "N 1s", "atom": "N2", "which_is": "N in Hf(NMe2)4, bonded to 2 C and Hf, and to Hf of the surface", "atoms_like_it_with_itself": 1, "bond_lengths_ang": {"C": [1.46, 1.47], "Hf": [2.26], "surface Hf": [2.33]}, "height_over_the_clean_face's_outermost_heavy_atom_ang": 0.8, "binding_energy_eV": {"r²SCAN": 402.87, "HSE06": 403.01, "PBEsol": 402.98}, "shifts": [{"from": "free Hf(NMe2)4's N bonded to 2 C and Hf", "eV": {"r²SCAN": -0.09, "HSE06": 0.01, "PBEsol": -0.15}, "initial-state_part_in_r²SCAN_eV": 0.79, "final-state_part_in_r²SCAN_eV": -0.88}], "in_r²SCAN": {"bader_charge_without_and_with_the_hole_e": [-1.31, -1.21], "species'_gain_of_bader_electrons_with_the_hole": 0.16, "correction_for_the_hole's_images_already_included_eV": 3.16}}, {"line": "C 1s", "atom": "C3", "which_is": "C in Hf(NMe2)4, bonded to 3 H and N", "atoms_like_it_with_itself": 8, "bond_lengths_ang": {"H": [1.09, 1.1, 1.1], "N": [1.45]}, "height_over_the_clean_face's_outermost_heavy_atom_ang": 4.0, "binding_energy_eV": {"r²SCAN": 290.29, "HSE06": 290.36, "PBEsol": 290.25}, "shifts": [{"from": "free Hf(NMe2)4's C bonded to 3 H and N (the mean of 8 such atoms, at 290.92 eV in r²SCAN, which lie from 290.85 to 290.98)", "eV": {"r²SCAN": -0.62, "HSE06": -0.58, "PBEsol": -0.64}, "initial-state_part_in_r²SCAN_eV": 0.13, "final-state_part_in_r²SCAN_eV": -0.75}], "in_r²SCAN": {"bader_charge_without_and_with_the_hole_e": [0.37, -0.74], "species'_gain_of_bader_electrons_with_the_hole": 0.12, "range_of_the_like_atoms'_initial-state_shifts_from_this_one_eV": [-0.15, 0.42], "correction_for_the_hole's_images_already_included_eV": 3.46}}, {"line": "N 1s", "atom": "N4", "which_is": "N in Hf(NMe2)4, bonded to 2 C and Hf", "atoms_like_it_with_itself": 2, "bond_lengths_ang": {"C": [1.45, 1.45], "Hf": [2.07]}, "height_over_the_clean_face's_outermost_heavy_atom_ang": 3.6, "binding_energy_eV": {"r²SCAN": 402.18, "HSE06": 402.25, "PBEsol": 402.34}, "shifts": [{"from": "free Hf(NMe2)4's N bonded to 2 C and Hf", "eV": {"r²SCAN": -0.78, "HSE06": -0.75, "PBEsol": -0.79}, "initial-state_part_in_r²SCAN_eV": -0.04, "final-state_part_in_r²SCAN_eV": -0.74}], "in_r²SCAN": {"bader_charge_without_and_with_the_hole_e": [-1.29, -1.21], "species'_gain_of_bader_electrons_with_the_hole": 0.13, "range_of_the_like_atoms'_initial-state_shifts_from_this_one_eV": [0.0, 0.06], "correction_for_the_hole's_images_already_included_eV": 3.42}}, {"line": "N 1s", "atom": "N5", "which_is": "N in Hf(NMe2)4, bonded to 2 C and Hf", "atoms_like_it_with_itself": 1, "bond_lengths_ang": {"C": [1.45, 1.46], "Hf": [2.06]}, "hydrogen_bonds": ["accepted from O, 1.87 Å from the H"], "height_over_the_clean_face's_outermost_heavy_atom_ang": 1.1, "binding_energy_eV": {"r²SCAN": 402.68, "HSE06": 402.76, "PBEsol": 402.82}, "shifts": [{"from": "free Hf(NMe2)4's N bonded to 2 C and Hf", "eV": {"r²SCAN": -0.28, "HSE06": -0.24, "PBEsol": -0.31}, "initial-state_part_in_r²SCAN_eV": 0.6, "final-state_part_in_r²SCAN_eV": -0.88}], "in_r²SCAN": {"bader_charge_without_and_with_the_hole_e": [-1.31, -1.2], "species'_gain_of_bader_electrons_with_the_hole": 0.13, "correction_for_the_hole's_images_already_included_eV": 3.19}}, {"line": "Hf 4f7/2", "atom": "Hf6", "which_is": "surface Hf bonded to 6 O, and to N of the species", "atoms_like_it_with_itself": 1, "bond_lengths_ang": {"O": [2.05, 2.08, 2.12, 2.17, 2.17, 2.29], "species N": [2.33]}, "height_over_the_clean_face's_outermost_heavy_atom_ang": -1.4, "binding_energy_eV": {"r²SCAN": 21.09, "HSE06": 21.14, "PBEsol": 20.67}, "shifts": [{"from": "the substrate's own line", "eV": {"r²SCAN": 0.56, "HSE06": 0.64, "PBEsol": 0.48}, "initial-state_part_in_r²SCAN_eV": 0.43, "final-state_part_in_r²SCAN_eV": 0.13}], "in_r²SCAN": {"bader_charge_without_and_with_the_hole_e": [2.65, 2.77], "correction_for_the_hole's_images_already_included_eV": 2.97}}, {"line": "O 1s", "atom": "O7", "which_is": "surface O bonded to H and Hf, and to Hf of the species", "atoms_like_it_with_itself": 1, "bond_lengths_ang": {"H": [1.0], "Hf": [2.08], "species Hf": [2.14]}, "hydrogen_bonds": ["donated to O, 1.58 Å from the H"], "height_over_the_clean_face's_outermost_heavy_atom_ang": 0.0, "binding_energy_eV": {"r²SCAN": 535.44, "HSE06": 535.47, "PBEsol": 535.46}, "shifts": [{"from": "the substrate's own line", "eV": {"r²SCAN": 1.09, "HSE06": 1.12, "PBEsol": 0.94}, "initial-state_part_in_r²SCAN_eV": 0.34, "final-state_part_in_r²SCAN_eV": 0.75}], "in_r²SCAN": {"bader_charge_without_and_with_the_hole_e": [-1.35, -0.82], "correction_for_the_hole's_images_already_included_eV": 3.08}}, {"line": "O 1s", "atom": "O8", "which_is": "surface O bonded to 3 Hf", "atoms_like_it_with_itself": 1, "bond_lengths_ang": {"Hf": [1.99, 2.08, 2.17]}, "height_over_the_clean_face's_outermost_heavy_atom_ang": -3.9, "binding_energy_eV": {"r²SCAN": 534.26, "HSE06": 534.27, "PBEsol": 534.4}, "shifts": [{"from": "the substrate's own line", "eV": {"r²SCAN": -0.09, "HSE06": -0.08, "PBEsol": -0.11}, "initial-state_part_in_r²SCAN_eV": -0.14, "final-state_part_in_r²SCAN_eV": 0.05}], "in_r²SCAN": {"bader_charge_without_and_with_the_hole_e": [-1.27, -0.78], "correction_for_the_hole's_images_already_included_eV": 2.73}}, {"line": "Hf 4f7/2", "atom": "Hf9", "which_is": "surface Hf bonded to 7 O", "atoms_like_it_with_itself": 1, "bond_lengths_ang": {"O": "1.99 to 2.53"}, "height_over_the_clean_face's_outermost_heavy_atom_ang": -2.6, "binding_energy_eV": {"r²SCAN": 21.09, "HSE06": 21.13, "PBEsol": 20.69}, "shifts": [{"from": "the substrate's own line", "eV": {"r²SCAN": 0.57, "HSE06": 0.64, "PBEsol": 0.5}, "initial-state_part_in_r²SCAN_eV": 0.44, "final-state_part_in_r²SCAN_eV": 0.13}], "in_r²SCAN": {"bader_charge_without_and_with_the_hole_e": [2.65, 2.8], "correction_for_the_hole's_images_already_included_eV": 2.77}}], "agreement_of_the_functionals": {"shifts_whose_sign_they_agree_on": 7, "shifts_whose_sign_they_disagree_on": 0, "other_shifts_within_0.1_eV_of_zero_in_one_or_more": 3, "their_mean_span": "0.10 eV, or 21% of the shifts' mean size"}, "clean_face's_top_atoms'_binding_energies_in_r²SCAN_eV": ["O bonded to H and 2 Hf, 2.6 Å deep: 535.39", "O bonded to H and 2 Hf, 1.3 Å deep: 536.52", "Hf bonded to 6 O, 3.3 Å deep: 20.79", "O bonded to H and Hf, 1.5 Å deep: 535.20", "Hf bonded to 7 O, 3.3 Å deep: 20.74", "O bonded to 3 Hf, 3.4 Å deep: 534.43", "O bonded to 4 Hf, 3.5 Å deep: 533.94", "O bonded to 4 Hf, 3.2 Å deep: 534.44"], "structure": {"about": "In Å, with z along the outward normal. The atoms with lines are numbered, and the rest of the species and the slab's nearest atoms follow.", "cell_ang": [[11.045, 0.0, 0.0], [-0.301, 10.819, 0.0], [0.0, 0.0, 29.0]], "atoms": ["Hf1 0.00 0.00 0.00", "N2 -0.96 -1.79 -1.00", "C3 -2.16 -0.15 2.29", "N4 -0.82 -0.47 1.85", "N5 -0.89 1.76 -0.61", "Hf6 -0.11 -1.49 -3.15", "O7 1.09 -0.50 -1.77", "O8 -0.44 -3.70 -5.65", "Hf9 0.44 -4.87 -4.31", "C -0.11 -1.20 2.88", "H -2.74 -1.05 2.53", "H -2.15 0.47 3.20", "H -2.71 0.41 1.52", "H -0.07 -0.62 3.82", "H 0.91 -1.41 2.57", "H -0.61 -2.15 3.12", "C -2.41 -1.83 -0.84", "C -0.36 -2.92 -0.29", "H -2.71 -1.74 0.21", "H -2.89 -1.05 -1.43", "H -2.84 -2.79 -1.19", "H 0.73 -2.84 -0.29", "H -0.60 -3.89 -0.77", "H -0.71 -2.97 0.75", "C -2.29 2.15 -0.57", "C -0.02 2.92 -0.73", "H -2.94 1.27 -0.51", "H -2.58 2.69 -1.48", "H -2.51 2.79 0.30", "H 1.03 2.61 -0.76", "H -0.24 3.48 -1.65", "H -0.14 3.61 0.12", "C 1.94 1.30 1.87", "N 1.87 0.38 0.75", "C 3.17 -0.14 0.42", "H 0.95 1.67 2.13", "H 2.36 0.82 2.77", "H 2.58 2.17 1.63", "H 3.12 -0.83 -0.42", "H 3.87 0.67 0.14", "H 3.64 -0.66 1.27", "H 1.83 0.07 -2.13", "H -1.18 0.94 -2.28", "H -1.80 -3.65 -2.48", "O 2.20 -4.53 -5.25", "O 0.19 -6.37 -5.69", "O -1.06 -1.29 -4.95", "Hf -2.39 -3.12 -5.19", "O 1.49 -0.84 -4.37", "Hf -0.24 -2.50 -7.45", "O 1.13 -3.27 -3.02", "O -1.34 0.30 -3.01", "O -0.92 -6.43 -3.55", "O -1.35 -3.41 -3.29", "H 1.94 -7.15 -3.09", "O 2.16 -6.31 -3.52", "H -1.64 -6.23 -2.94", "H 1.33 -1.29 -5.25", "O 2.89 0.90 -2.97", "O 0.00 -4.37 -8.19", "O -2.22 -2.35 -7.10", "H 2.06 -3.08 -3.13", "O 1.51 -2.08 -6.64", "H 3.60 1.33 -2.50", "O -2.75 -5.23 -5.15"]}, "run_times": ["the ground state of a slab in VASP, in PBEsol and then r²SCAN and then HSE06, with its answer to a field (142 atoms): 2,995 s on 16 vCPUs (Intel Xeon).", "a core hole of a slab in VASP, in PBEsol and then r²SCAN and then HSE06, 9 runs (142 atoms): 1,753 to 2,635 s each on 16 vCPUs (AMD EPYC, Intel Xeon)."]}